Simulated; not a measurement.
{"property": "XPS core-level shifts at a defect", "host": "zinc-blende GaAs", "formula": "GaAs", "space_group": "F-43m", "defect": "Ga on a site of As next to Si on a site of As", "symbol": "Ga_As–Si_As(-1)", "charge": -1, "series": ["Core-level shifts of Si in zinc-blende GaAs", "Core-level shifts of the host's atoms around a guest on a site of As next to Ga on a site of As in zinc-blende GaAs"], "method": "Every value is calculated by DFT, and not measured, in the plane-wave PAW program VASP 6.6.1. The cell has 216 sites, on a lattice from r²SCAN in our DFT code, with one mean-value k-point, a cutoff of 410 eV, a finer grid for the density than usual and the PAW files As_GW, Ga_GW and Si_GW. The Ga that gets a hole has Ga_d_GW instead, whose d shell is in the valence, both with the hole and without, but not in the relaxation or the table of atoms. The start is the lowest state of this charge in an earlier search of many sites, shapes and spins, in r²SCAN and HSE06. Its relaxation is in the meta-GGA r²SCAN, as a closed shell. That state's bonds, charges and core levels are used to choose at most three atoms, within 5.5 Å of the defect. On that structure, r²SCAN, the screened hybrid HSE06 and the GGA PBEsol give each one's binding energy as the difference of two total energies (ΔSCF), without and with a whole core hole. Its electron leaves the cell, the valence electrons relax, and the atoms and the other core electrons are held. The hole has no spin, and there is no spin–orbit coupling. Such an energy holds a constant of the PAW file, so only its shift is given, from a reference in the same supercell. Our own code aligns each cell with the perfect one by its far atoms' core levels, and takes out the potential of a charged defect's images, as Kumagai and Oba's point charges (Phys. Rev. B 89, 195205) in the crystal's calculated static permittivity. Bader charges are from critic2, with the smooth valence density summed in the whole density's basins, so they can differ from all-electron ones. The warm-ups start from neutral atoms' density, which in a charged cell draws a harmless warning from VASP's mixer (BRMIX).", "definitions": "A positive shift is to a higher binding energy. It's that between two peaks of one sample, with one Fermi level, in the limit of few defects. A defect that moves the Fermi level also moves all the peaks together, which isn't counted. A charged defect's own potential is counted, with no screening by free carriers or by a nearby defect of the other sign. The initial-state part is from the Kohn–Sham core level in the ground state, and the screening part is the rest, which is negative where the electrons screen the hole better than at the reference. The final state is the one that an SCF with a closed shell reached, and there are no satellites, widths or intensities. Few atoms lie beside a dilute defect, so a shift doesn't show that its peak could be seen. A small v is a vacancy.", "lab_check": "This method missed its lab check, whose mark was a mean miss of 25%. On 36 shifts of a host's atom with one or two known bonds changed, r²SCAN's mean miss was 0.63 eV, or 56% of the measured shifts' mean size (59% in HSE06 and 52% in PBEsol). Of the 34 that were measured at 0.3 eV or more, it gave 33 the right sign and 1 almost no shift, but it gave the smaller shift of Si–H in silicon the wrong sign. All are lines of O, C, Si, Ge or As, so no metal's line was checked, and none was measured at a lone defect in a bulk crystal. They are of the same bond at a surface, at an interface or in a film, where its strain, screening and charge differ. Our shift was too large in 13 of the 14 where our defect was charged (mostly O–H), and too small in 15 of the 22 where it was neutral. On 6 shifts between two forms of a guest, mostly in heavily doped or implanted samples, r²SCAN's mean miss was 2.55 eV (89%), with every sign right. Most of that miss is from two shifts in SiO₂ between forms of opposite charge, which it made about 2.5 times too large.", "known_error": "In our tests in r²SCAN, a cell about twice as large moved 35 shifts at 16 charged defects by a mean 0.02 eV (1.5% of their mean size) and at most 0.08, and 12 shifts at 6 neutral ones by a mean 0.04 eV (6%) and at most 0.15, at a deep defect in silicon. A cutoff of 600 eV with harder PAW files for the light elements moved 20 shifts by a mean 0.01 eV (0.7%). Like atoms' core levels in the perfect cells differ by up to 0.04 eV, and mostly by under 0.01, so a shift of under 0.1 eV means little. Searching 61 defects again, with three times the random moves, found a lower state at 7 of their 183 stable charges (4%).", "notes": ["With one k-point, atoms that should be alike beside a deep defect in silicon can differ in their places and shifts, and the most shifted of them is the one given. This host's narrow gap probably gives it the same error.", "In our tests on a few gas molecules, the frozen core of this PAW file for Si made Si 2p shifts about 10% larger than all-electron ΔSCF's in PySCF with bonds to F or Cl, and about 20% with bonds to O.", "This PAW file for As freezes the shallow 3d shell that holds the hole, which can put its shifts off, above all beside O or F. "], "lines": [{"line": "Si 2p", "atom": "Si1", "which": "the defect's own Si", "neighbours_in_r²SCAN": "4 Ga at 2.38 to 2.45 Å", "Bader_charge_in_r²SCAN_e": -0.12, "against": "the line of Si_Ga(+1) in the same crystal", "note": "With the hole the far atoms feel only part of the charge that they do of a hole in the perfect crystal (74% in PBEsol). So some charge may have fallen towards that hole, or another final state may lie close by, and this shift is less sure. With the hole in the reference the far atoms feel only part of the charge that they do of a hole in the perfect crystal (73% in PBEsol). So some charge may have fallen towards that hole, or another final state may lie close by, and this shift is less sure.", "shift_eV": {"r²SCAN": -2.67, "HSE06": -2.68, "PBEsol": -2.4}, "agreement_between_methods": "The three methods agree on the sign. They span 0.28 eV, or 11% of their mean size.", "parts_in_r²SCAN_eV": {"initial_state": -2.49, "screening": -0.18}, "alignment_and_images_included_in_r²SCAN_eV": -0.35, "reference_sites_in_r²SCAN": [{"neighbours": "4 As at 2.39 Å"}]}, {"line": "Ga 2p", "atom": "Ga2", "which": "part of the defect itself, on no site of Ga's own or sharing one", "neighbours_in_r²SCAN": "4 Ga at 2.37 to 2.82 Å", "Bader_charge_in_r²SCAN_e": 0.01, "against": "the line of Ga in the perfect crystal", "no_value": {"r²SCAN": "With the core hole, the far atoms feel about half of the usual charge or less, by a rough test of ours. So unless a filled defect level is only polarised, the valence band may have given the defect much of an electron, leaving a hole spread over the cell, whose energy this cell can't give."}}, {"line": "As 3d", "atom": "As13", "which": "of the As at and around the defect, the one with the largest initial-state shift, which is on or near a site of its own, 4.0 Å from the nearest part of the defect", "neighbours_in_r²SCAN": "4 Ga at 2.42 to 2.46 Å", "Bader_charge_in_r²SCAN_e": -0.67, "against": "the line of As in the perfect crystal", "shift_eV": {"r²SCAN": -0.41, "HSE06": -0.41, "PBEsol": -0.38}, "agreement_between_methods": "The three methods agree on the sign. They span 0.03 eV, or 7% of their mean size.", "parts_in_r²SCAN_eV": {"initial_state": -0.39, "screening": -0.02}, "alignment_and_images_included_in_r²SCAN_eV": -0.17, "reference_sites_in_r²SCAN": [{"neighbours": "4 Ga at 2.45 Å", "Bader_charge_e": -0.67}]}], "structure_in_r²SCAN": {"shape": "One Si lies on a 4-fold site of As, with 4 Ga at 2.38 to 2.45 Å. One Ga lies on a 4-fold site of As, with 4 Ga at 2.37 to 2.82 Å. Those two atoms are 4.01 Å apart.", "largest_force_eV_per_Å": 0.03, "triplet_above_the_closed_shell_at_this_structure_and_k_point_eV": 0.42, "nearest_and_most_shifted_atoms": {"columns": "atom, x, y and z (Å from the defect's middle), Bader charge (e), and initial-state shift (eV; As 3d, Ga 2p and Si 2p) from its own site in the perfect crystal, or for one of the defect's own atoms from its reference. The initial-state shifts of Ga are rough here, with the d shell frozen, which has moved them by up to 0.6 eV, or more than their size", "rows": ["Si1 -0.024 -1.416 -1.416 -0.12 -2.49", "Ga2 0.024 1.416 1.417 +0.01 -1.13", "Ga3 1.295 -0.091 2.738 +0.44 -0.89", "Ga4 1.289 2.715 -0.117 +0.43 -0.86", "Ga5 -1.648 -0.182 -0.192 +0.35 -0.20", "Ga6 1.308 -0.056 -2.853 +0.51 -0.64", "Ga7 1.307 -2.849 -0.049 +0.51 -0.63", "Ga8 -1.606 2.667 2.685 +0.44 -0.64", "Ga9 -1.500 -2.798 -2.797 +0.51 -0.31", "As10 -0.140 4.141 4.142 -0.65 -0.13", "As11 2.717 4.180 1.333 -0.66 -0.22", "As12 2.727 1.339 4.196 -0.66 -0.26", "As13 2.777 -1.509 1.392 -0.67 -0.39", "As14 2.786 1.386 -1.523 -0.67 -0.39", "As15 2.729 -4.300 -1.455 -0.67 -0.23", "As16 2.731 -1.457 -4.303 -0.67 -0.24"]}, "references": {"Si_Ga(+1)": "One Si lies on a 4-fold site of Ga, with 4 As at 2.39 Å."}, "primitive_cell_Å": ["2.8340 -2.8341 0.0000", "-2.8340 0.0000 -2.8340", "2.8340 2.8341 0.0000"], "supercell_matrix": [[3, 6, 3], [3, 0, 3], [3, 0, -3]], "nearest_image_Å": 17}, "run_times": ["r²SCAN relaxation in VASP, with core levels and a triplet's single point, 2 runs (216 atoms): 1,169 to 2,974 s each on 16 vCPUs (AMD EPYC, Intel Xeon).", "r²SCAN relaxation of the perfect cell in VASP, with core levels (216 atoms): 655 s on 16 vCPUs (AMD EPYC).", "r²SCAN single point in VASP, and its Bader charges in critic2, 3 runs (216 atoms): 976 to 1,153 s each on 16 vCPUs (AMD EPYC, Intel Xeon).", "r²SCAN single points without a core hole and with each, in VASP, from a semilocal warm-up, 5 runs (216 atoms): 717 to 1,757 s each on 16 vCPUs (AMD EPYC, Intel Xeon).", "HSE06 single point without a core hole, in VASP, from a semilocal warm-up, 3 runs (216 atoms): 1,531 to 2,755 s each on 16 vCPUs (AMD EPYC).", "HSE06 single point with a core hole, in VASP, from a semilocal warm-up, 4 runs (216 atoms): 2,286 to 3,316 s each on 16 vCPUs (AMD EPYC).", "PBEsol single points without a core hole and with each, in VASP, from a semilocal warm-up, 3 runs (216 atoms): 416 to 780 s each on 16 vCPUs (AMD EPYC, Intel Xeon).", "PBEsol single point without a core hole, in VASP, from a semilocal warm-up (216 atoms): 140 s on 16 vCPUs (Intel Xeon)."]}